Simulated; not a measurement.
{"property": "adsorption energy", "adsorbate": "SiH3Cl", "adsorbate_name": "chlorosilane", "adsorbate_formula": "H3ClSi", "surface": "bare TiN(100)", "series": ["Adsorption of the chlorosilanes on bare TiN(100), changing the number of Cl", "Adsorption of SiH3Cl on the metals, nitrides and oxides that meet in selective deposition, changing the surface"], "definition": "The energy of the slab with one adsorbate, less those of the relaxed clean slab and the free adsorbate, so that a negative one means binding. It has no zero-point, thermal or spin–orbit term.", "method": "Plane-wave PAW DFT, with a dipole correction and Gaussian smearing of 0.2 eV, extrapolated to none. r²SCAN+rVV10 relaxed the slabs at a cutoff of 570 eV with a shifted 2×2 mesh, and their energies are single points with a Γ-centred 3×3 mesh. rev-vdW-DF2, vdW-DF2 and RPBE each relaxed the lowest structure and its references again, with no search of its own (so a looser form may be lower in it) and with the slab scaled to its own lattice, at 510 eV (570 for vdW-DF2). The free adsorbate is in a box, at Γ with 0.01 eV of smearing. The DFT code's cutoffs are the middle of a smooth edge, and its single points have its search for lower electronic states. The slab's runs have no spin.", "slab": "The slab was cut from the bulk crystal, with 4 atomic layers. The lowest 2 are held at the bulk's places. Its cell has 52 Ti and 52 N, and one adsorbate on one side, which is 0.86 per nm².", "search": "The learned potential PET-MAD with D3 and another learned potential proposed poses from 208 starts and 48 further moves. DFT took a few steps in 10 trials, and went on to relax 7. The search was for the whole molecule, and didn't look for its reactions, whose products may lie much lower. Starts were put in contact, so a barrier may lie between the gas and a structure here.", "known_errors": "Against 5 measured energies of small molecules on RuO₂, IrO₂ and TiN, r²SCAN+rVV10 failed our check. It missed them by 0.47 eV on average (41% of their mean), mostly binding too strongly. The other methods' errors in the energies were 31% in rev-vdW-DF2, 17% in vdW-DF2 and 36% in RPBE. None of those adsorbates had Cl or Si. Against the RPA on its own structures, on Cu, Ru, Mo and TiN, r²SCAN+rVV10 bound molecules more strongly by 0.42 eV on average (44%, in 38 cases), and atoms and radicals by 0.45 eV (12%, in 17). rev-vdW-DF2 did so by 21% and 13%. In 70 random cases, two searches that were at least as thorough as this one differed by over 0.05 eV in five (by up to 1.2 eV, or about 50%), and in a sixth only one of them found a minimum with the molecule whole. So a lower structure is missed in a few per cent or more. In 25 cases, 1.3 to 2 times the area moved the energy by 0.02 eV on average (1%), and 0.19 at most. On ten metallic faces two more held layers moved CO's and O's energies by 0.06 eV on average (2%), and by 0.13 at most. ", "doubts": ["Some of these results are doubtful; see the notes after them."], "adsorption_energy_eV": {"r²SCAN+rVV10": -0.86, "rev-vdW-DF2": -0.68, "vdW-DF2": -0.37, "RPBE": -0.03}, "agreement": "The 4 functionals agree on the sign. They span 0.83 eV, or 97% of r²SCAN+rVV10's value.", "lower_product_from_another_start": {"about": "So in r²SCAN+rVV10 the whole adsorbate is at best metastable. The barrier to this wasn't calculated and may be high, and other products may lie lower.", "binding": "It is split into SiH3 (bonded to the surface's N and Ti) and Cl (bonded to the surface's Ti). Within the adsorbate 1 Si–Cl bond opened.", "energy_from_the_same_zero_eV": {"r²SCAN+rVV10": -1.55, "rev-vdW-DF2": -1.29, "vdW-DF2": -1.02, "RPBE": -0.46}}, "in_r²SCAN+rVV10": {"geometry": {"about": "A bond here is a distance within 0.4 Å of the sum of two covalent radii, or 0.3 Å with H.", "binding": "2 of its H are each bonded to 1 Ti of the surface; its Si is bonded to 1 N of the surface.", "bonds_to_the_surface": {"adsorbate H (which had bonds to 1 Si) to surface Ti (which had 5 N among its neighbours)": {"ang": [1.96, 1.96], "bond_index_ICOBI": [0.15, 0.15]}, "adsorbate Si (which had bonds to 1 Cl and 3 H) to surface N (which had bonds to 5 Ti)": {"ang": [1.98], "bond_index_ICOBI": [0.51]}}, "height_of_its_lowest_Si_over_the_outermost_N_and_Ti_ang": 2.07, "its_most_changed_bonds_free_and_adsorbed_ang": {"Si–Cl": [[2.053, 2.171]], "Si–H": [[1.477, 1.536], [1.477, 1.536], [1.477, 1.491]]}, "largest_move_in_the_slab_but_for_H_ang": {"N": 0.09}, "shortest_distance_to_its_periodic_images_ang": 8.25}, "parts_of_the_energy_eV": {"straining_the_slab": 0.17, "straining_the_adsorbate": 1.08, "joining_the_two_in_those_shapes": -2.11}, "rVV10's_term_within_the_whole_eV": -0.27, "bader_charges_e": {"net_on_the_adsorbate's_atoms": -0.03, "at_its_closest_bonds_before_and_after": {"adsorbate H (which had bonds to 1 Si)": [-0.69, -0.71], "surface Ti (which had 5 N among its neighbours)": [1.84, 1.82], "adsorbate Si (which had bonds to 1 Cl and 3 H)": [2.85, 2.87], "surface N (which had bonds to 5 Ti)": [-1.78, -1.98]}}, "dipole_of_the_free_adsorbate_debye": 1.23, "work_function_clean_and_covered_eV": [2.78, 3.94], "d_band_centre_of_the_clean_site_from_the_fermi_level_eV": {"Ti": 0.83}, "vibrations": {"about": "Harmonic and unscaled. The slab is fixed but for atoms bonded to the adsorbate (unless 6.5 or more times as heavy as their partner), so some modes are partly the slab's. The zero-point change is with all of it fixed. The adsorbed list has only modes with over 12% of their kinetic energy on the adsorbate, so it may lack the Si–N stretching against the surface, in which mostly the slab's lighter atom moves. Modes against the surface are rough, and those under 100 cm⁻¹ aren't listed.", "free_per_cm": [2257, 2256, 2244, 952, 952, 946, 660, 660, 545], "adsorbed_per_cm": [2132, 1875, 1860, 1331, 1310, 975, 728, 666, 436, 421, 410, 252, 174, 137], "change_of_zero_point_energy_on_adsorption_eV": 0.06}, "other_relaxed_structures": [{"binding": "Its Cl is bonded to 1 Ti of the surface; 1 of its H is bonded to 1 Ti of the surface.", "closest_bonds": ["adsorbate Cl (which had bonds to 1 Si) to surface Ti (which had 5 N among its neighbours), 2.83 Å", "adsorbate H (which had bonds to 1 Si) to surface Ti (which had 5 N among its neighbours), 2.17 Å"], "energy_from_the_same_zero_eV": -0.66}], "structure": {"about": "In Å, from the slab's nearest atom, with z along the outward normal.", "cell_ang": [[10.77, 0.0, 0.0], [0.0, 10.77, 0.0], [0.0, 0.0, 23.0]], "adsorbate": ["Si -1.69 -0.73 2.10", "H -2.88 0.07 2.50", "H -0.34 0.00 1.93", "H -1.85 -2.25 1.93", "Cl -1.08 -1.14 4.15"], "nearest_atoms_of_the_slab": ["Ti 0.00 0.00 0.00", "Ti -1.72 -2.56 0.00", "N -2.12 -0.44 0.20", "N -3.80 -2.92 0.09", "N -0.47 2.07 0.09", "N 0.38 -2.10 0.09", "N -1.30 -4.59 0.11", "N 2.03 0.40 0.11", "Ti -4.26 -0.85 -0.04", "Ti -2.55 1.70 -0.04", "N -4.62 1.23 0.11", "Ti 1.60 2.48 -0.04", "Ti -3.38 -5.01 -0.04", "Ti 0.78 -4.16 -0.04", "Ti 2.45 -1.68 -0.04"]}}, "as_the_other_functionals_relaxed_it": {"rev-vdW-DF2": {"lattice_longer_by_percent": 0.1, "bond_from_its_H_to_Ti_ang": 1.97}, "vdW-DF2": {"lattice_longer_by_percent": 2.5, "binding": "Its H is near enough to the surface's Ti for a long or partial bond.", "distance_from_its_H_to_Ti_ang": 2.43}, "RPBE": {"lattice_longer_by_percent": 1.2, "bond_from_its_H_to_Ti_ang": 2.02}}, "orbital_levels_from_the_vacuum_eV": {"about": "An empty level within 1.2 eV of the vacuum is left out.", "r²SCAN+rVV10": {"free_adsorbate": {"highest_filled": -8.0}}}, "notes_on_the_results": {"doubts": ["In r²SCAN+rVV10, the DFT code gave the warning density_in_vacuum for the slab with the adsorbate.", "In rev-vdW-DF2, the DFT code gave the warning density_in_vacuum for the slab with the adsorbate.", "In vdW-DF2, the DFT code gave the warning density_in_vacuum for the slab with the adsorbate.", "In RPBE, the DFT code gave the warning density_in_vacuum for the slab with the adsorbate."]}, "runs_below": "They are those on the slab with its adsorbate, and any that ran out of memory. The references' had like inputs, and are left out with their warnings. The first steps were stopped after six on purpose, which the DFT code can call a failure.", "run_times": ["relaxations with a learned potential, and not DFT (109 atoms): 19 s on one shared H100.", "search for poses with the learned potential PET-MAD-S 1.6.0 and D3 (109 atoms): 486 s on 16 vCPUs (Intel Xeon).", "r²SCAN+rVV10 first steps from several poses in the DFT code, 3 runs (109 atoms): 340 to 694 s each on 8 vCPUs (AMD EPYC).", "r²SCAN+rVV10 relaxation, 6 runs (109 atoms): 151 to 468 s each on 8 vCPUs (AMD EPYC).", "r²SCAN+rVV10 forces at displaced structures, for vibrations, in the DFT code (109 atoms): 1,812 s on 8 vCPUs (AMD EPYC).", "run in the DFT code that needed more memory: 438 s on 8 vCPUs (AMD EPYC).", "r²SCAN+rVV10 single point (109 atoms): 272 s on 16 vCPUs (AMD EPYC).", "r²SCAN+rVV10 single point, 2 runs (109 atoms): 296 to 498 s each on 8 vCPUs (AMD EPYC).", "rev-vdW-DF2 relaxation, 2 runs (109 atoms): 89 to 114 s each on 8 vCPUs (AMD EPYC).", "rev-vdW-DF2 single point, 2 runs (109 atoms): 113 to 153 s each on 8 vCPUs (AMD EPYC).", "vdW-DF2 relaxation, 2 runs (109 atoms): 151 to 318 s each on 8 vCPUs (AMD EPYC).", "vdW-DF2 single point, 2 runs (109 atoms): 131 to 136 s each on 8 vCPUs (AMD EPYC).", "RPBE relaxation, 2 runs (109 atoms): 84 to 146 s each on 8 vCPUs (AMD EPYC).", "RPBE single point, 2 runs (109 atoms): 93 to 116 s each on 8 vCPUs (AMD EPYC)."]}